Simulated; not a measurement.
{"material": "amorphous Zr₀.₈Dy₀.₂O₁.₉ on GaN", "family": "amorphous insulators on GaN and silicon carbide", "design": {"channel": "GaN", "host": "Zr", "guest": "Dy", "share": 0.2, "nitrogen": 0}, "what": "one periodic stack of amorphous Zr₀.₈Dy₀.₂O₁.₉ and GaN(0001), with two interfaces", "formula": "Dy8Ga120Zr32H18N120O85", "method": "Quenched from the melt with the learned potential PET-MAD, and partly relaxed in r²SCAN (our DFT code) with the channel's inner planes held. The barriers use this stack's line-up, HSE06 edges for the channel, and dielectric-dependent PBE0 edges for the vibrating glass. The channel is two mirrored halves, whose backs are capped with hydrogen and face each other across a gap.", "check_against_measurements": {"summary": "Barriers for holes were compared with 18 photoemission values from three groups, mostly of simple oxides on GaN. A change of insulator within one group's values was 0.63 eV off, against 1.03 eV for predicting no change, but among the metal oxides alone it was hardly better than predicting no change. Barriers for electrons failed the same check (1.6 eV off, no better than no change), and oxynitrides, the interface's own dipole and the other properties are unchecked.", "properties": {"barrier for holes": {"bar": "missed, with an error in a change of 0.63 eV, where 0.5 was allowed and predicting no change gives 1.03", "least_change_taken_as_resolved": "0.65 eV"}}, "failed": {"barrier for electrons": "an error in a change of 1.63 eV, against a bar of 0.50 and 1.60 for predicting no change"}}, "known_limit": "Against 12 measured cases on GaN and SiC, ten of this method's conduction edges were within about 0.8 eV, as often high as low. MgO's was about 3 eV too low, and that of an oxide of Al and Ti 1.5 eV too high. So a change in the barrier for electrons between insulators was no better than predicting none. Where our DFT code holds a lanthanide's 4f shell in the core, it uses pslibrary's PAW files with an added f projector. That projector was set by agreement with VASP, so a repeat in VASP isn't wholly independent.", "caveats": ["The learned potential treated Dy as Y. DFT has Dy with its 4f shell in the core, so the edges leave out any 4f levels.", "By our own rule, a cell is partly crystallised if its cations' strongest Bragg peak is over half a perfect crystal's. Glassy ones have 0.15 to 0.4 of it, and some lie between.", "The hybrid's gaps of these glasses can miss those of real films by about 2 eV either way. Silica's is 9.9 eV against a measured 8.9 (Afanas'ev and Stesmans, 2000), and MgO's barriers on GaN are 2.3 eV for holes and 0.1 for electrons, against a measured 1.2 and 2.8 (Supardan and colleagues, 2019)."], "against_photoemission": "This very pair wasn't compared. In the check's ZrO₂ on GaN, the insulator's conduction edge over the channel's valence edge is 0.32 eV below one group's measured value, and the barrier for holes is 0.75 eV above one group's measured value. This design may miss by another amount.", "quench_ps": 14.1, "partly_crystallised": false, "strongest_bragg_peak_of_the_cations": 0.389, "barriers_ev": {"electrons": 1.231, "holes": 1.183}, "r2scan_gap_at_one_k_point_ev": 2.432, "largest_force_left_ev_angstrom": 0.113, "structure_from_learned_potential": {"lattice_angstrom": [[9.567, 5.524, 0.0], [-9.567, 5.524, 0.0], [0.0, 0.0, 47.264]], "sites_fractional": [["Ga", 0.0019, 0.5001, 0.593], ["Ga", 0.1721, 0.8381, 0.5931], ["Ga", 0.0026, 0.0, 0.5936], ["Ga", 0.167, 0.3347, 0.5919], ["Ga", 0.3356, 0.6686, 0.5935], ["Ga", 0.336, 0.1677, 0.5944], ["Ga", 0.4916, 0.4953, 0.5942], ["Ga", 0.6707, 0.8361, 0.5945], ["Ga", 0.5012, 0.0007, 0.5943], ["Ga", 0.6688, 0.3354, 0.5935], ["Ga", 0.8329, 0.6674, 0.5929], ["Ga", 0.8375, 0.1675, 0.5935], ["N", 0.1688, 0.6691, 0.5802], ["N", 0.3377, 0.0033, 0.58], ["N", 0.1696, 0.1672, 0.5801], ["N", 0.3326, 0.5019, 0.5792], ["N", 0.5039, 0.837, 0.5803], ["N", 0.5014, 0.3335, 0.5803], ["N", 0.6625, 0.6647, 0.5811], ["N", 0.8358, 0.001, 0.5799], ["N", 0.6687, 0.1674, 0.581], ["N", 0.8348, 0.5002, 0.5798], ["N", 0.0023, 0.8333, 0.58], ["N", 0.9998, 0.3336, 0.5793], ["Ga", 0.1672, 0.667, 0.5389], ["Ga", 0.3343, 0.0008, 0.5387], ["Ga", 0.1671, 0.1664, 0.5388], ["Ga", 0.3338, 0.5007, 0.5384], ["Ga", 0.5008, 0.8342, 0.539], ["Ga", 0.5001, 0.3332, 0.539], ["Ga", 0.6656, 0.6664, 0.5393], ["Ga", 0.8334, 0.9999, 0.5388], ["Ga", 0.6669, 0.1666, 0.5392], ["Ga", 0.8335, 0.4998, 0.5387], ["Ga", 0.0004, 0.8334, 0.5388], ["Ga", 0.9997, 0.3332, 0.5384], ["N", 0.0, 0.5, 0.5251], ["N", 0.1667, 0.8333, 0.5251], ["N", 0.0, 0.0, 0.5251], ["N", 0.1667, 0.3333, 0.5251], ["N", 0.3333, 0.6667, 0.5251], ["N", 0.3333, 0.1667, 0.5251], ["N", 0.5, 0.5, 0.5251], ["N", 0.6667, 0.8333, 0.5251], ["N", 0.5, 0.0, 0.5251], ["N", 0.6667, 0.3333, 0.5251], ["N", 0.8333, 0.6667, 0.5251], ["N", 0.8333, 0.1667, 0.5251], ["Ga", 0.0, 0.5, 0.4837], ["Ga", 0.1667, 0.8333, 0.4837], ["Ga", 0.0, 0.0, 0.4837], ["Ga", 0.1667, 0.3333, 0.4837], ["Ga", 0.3333, 0.6667, 0.4837], ["Ga", 0.3333, 0.1667, 0.4837], ["Ga", 0.5, 0.5, 0.4837], ["Ga", 0.6667, 0.8333, 0.4837], ["Ga", 0.5, 0.0, 0.4837], ["Ga", 0.6667, 0.3333, 0.4837], ["Ga", 0.8333, 0.6667, 0.4837], ["Ga", 0.8333, 0.1667, 0.4837], ["N", 0.1667, 0.6667, 0.4702], ["N", 0.3333, 1.0, 0.4702], ["N", 0.1667, 0.1667, 0.4702], ["N", 0.3333, 0.5, 0.4702], ["N", 0.5, 0.8333, 0.4702], ["N", 0.5, 0.3333, 0.4702], ["N", 0.6667, 0.6667, 0.4702], ["N", 0.8333, 1.0, 0.4702], ["N", 0.6667, 0.1667, 0.4702], ["N", 0.8333, 0.5, 0.4702], ["N", 0.0, 0.8333, 0.4702], ["N", 1.0, 0.3333, 0.4702], ["Ga", 0.1667, 0.6667, 0.4288], ["Ga", 0.3333, 1.0, 0.4288], ["Ga", 0.1667, 0.1667, 0.4288], ["Ga", 0.3333, 0.5, 0.4288], ["Ga", 0.5, 0.8333, 0.4288], ["Ga", 0.5, 0.3333, 0.4288], ["Ga", 0.6667, 0.6667, 0.4288], ["Ga", 0.8333, 1.0, 0.4288], ["Ga", 0.6667, 0.1667, 0.4288], ["Ga", 0.8333, 0.5, 0.4288], ["Ga", 0.0, 0.8333, 0.4288], ["Ga", 1.0, 0.3333, 0.4288], ["N", 0.0, 0.5, 0.4152], ["N", 0.1667, 0.8333, 0.4152], ["N", 0.0, 0.0, 0.4152], ["N", 0.1667, 0.3333, 0.4152], ["N", 0.3333, 0.6667, 0.4152], ["N", 0.3333, 0.1667, 0.4152], ["N", 0.5, 0.5, 0.4152], ["N", 0.6667, 0.8333, 0.4152], ["N", 0.5, 0.0, 0.4152], ["N", 0.6667, 0.3333, 0.4152], ["N", 0.8333, 0.6667, 0.4152], ["N", 0.8333, 0.1667, 0.4152], ["Ga", 0.0, 0.5, 0.3738], ["Ga", 0.1667, 0.8333, 0.3738], ["Ga", 0.0, 0.0, 0.3738], ["Ga", 0.1667, 0.3333, 0.3738], ["Ga", 0.3333, 0.6667, 0.3738], ["Ga", 0.3333, 0.1667, 0.3738], ["Ga", 0.5, 0.5, 0.3738], ["Ga", 0.6667, 0.8333, 0.3738], ["Ga", 0.5, 0.0, 0.3738], ["Ga", 0.6667, 0.3333, 0.3738], ["Ga", 0.8333, 0.6667, 0.3738], ["Ga", 0.8333, 0.1667, 0.3738], ["N", 0.1667, 0.6667, 0.3603], ["N", 0.3333, 1.0, 0.3603], ["N", 0.1667, 0.1667, 0.3603], ["N", 0.3333, 0.5, 0.3603], ["N", 0.5, 0.8333, 0.3603], ["N", 0.5, 0.3333, 0.3603], ["N", 0.6667, 0.6667, 0.3603], ["N", 0.8333, 1.0, 0.3603], ["N", 0.6667, 0.1667, 0.3603], ["N", 0.8333, 0.5, 0.3603], ["N", 0.0, 0.8333, 0.3603], ["N", 1.0, 0.3333, 0.3603], ["H", 0.3333, 1.0, 0.3387], ["H", 0.1667, 0.1667, 0.3387], ["H", 0.3333, 0.5, 0.3387], ["H", 0.5, 0.8333, 0.3387], ["H", 0.6667, 0.6667, 0.3387], ["H", 0.6667, 0.1667, 0.3387], ["H", 0.8333, 0.5, 0.3387], ["H", 0.0, 0.8333, 0.3387], ["H", 1.0, 0.3333, 0.3387], ["Ga", 0.0007, 0.4998, 0.9999], ["Ga", 0.1705, 0.8345, 0.9991], ["Ga", 0.0009, 0.0019, 0.0008], ["Ga", 0.1607, 0.329, 0.9987], ["Ga", 0.3348, 0.6693, 0.9986], ["Ga", 0.3323, 0.1677, 0.0006], ["Ga", 0.5048, 0.5, 0.9998], ["Ga", 0.665, 0.8318, 0.0012], ["Ga", 0.4991, 0.0006, 0.0018], ["Ga", 0.667, 0.3331, 0.9998], ["Ga", 0.8335, 0.6631, 0.9997], ["Ga", 0.8326, 0.1651, 0.0011], ["N", 0.1689, 0.6681, 0.0131], ["N", 0.3319, 0.0001, 0.014], ["N", 0.1649, 0.168, 0.0141], ["N", 0.333, 0.4989, 0.0112], ["N", 0.499, 0.8329, 0.0139], ["N", 0.5006, 0.3325, 0.0136], ["N", 0.6687, 0.6652, 0.014], ["N", 0.8334, 0.9996, 0.0141], ["N", 0.6669, 0.167, 0.0139], ["N", 0.8333, 0.4985, 0.0136], ["N", 0.0017, 0.8326, 0.0125], ["N", 0.9986, 0.3332, 0.0136], ["Ga", 0.1674, 0.6672, 0.0545], ["Ga", 0.3326, 0.9997, 0.0551], ["Ga", 0.1665, 0.1673, 0.055], ["Ga", 0.3332, 0.4998, 0.0538], ["Ga", 0.4996, 0.8328, 0.0551], ["Ga", 0.5003, 0.3333, 0.0548], ["Ga", 0.6671, 0.6661, 0.055], ["Ga", 0.8335, 0.0001, 0.0552], ["Ga", 0.6669, 0.1671, 0.0551], ["Ga", 0.8334, 0.4998, 0.0548], ["Ga", 0.0004, 0.833, 0.0544], ["Ga", 0.0003, 0.3337, 0.0548], ["N", 0.0, 0.5, 0.0685], ["N", 0.1667, 0.8333, 0.0685], ["N", 0.0, 0.0, 0.0685], ["N", 0.1667, 0.3333, 0.0685], ["N", 0.3333, 0.6667, 0.0685], ["N", 0.3333, 0.1667, 0.0685], ["N", 0.5, 0.5, 0.0685], ["N", 0.6667, 0.8333, 0.0685], ["N", 0.5, 0.0, 0.0685], ["N", 0.6667, 0.3333, 0.0685], ["N", 0.8333, 0.6667, 0.0685], ["N", 0.8333, 0.1667, 0.0685], ["Ga", 0.0, 0.5, 0.1099], ["Ga", 0.1667, 0.8333, 0.1099], ["Ga", 0.0, 0.0, 0.1099], ["Ga", 0.1667, 0.3333, 0.1099], ["Ga", 0.3333, 0.6667, 0.1099], ["Ga", 0.3333, 0.1667, 0.1099], ["Ga", 0.5, 0.5, 0.1099], ["Ga", 0.6667, 0.8333, 0.1099], ["Ga", 0.5, 0.0, 0.1099], ["Ga", 0.6667, 0.3333, 0.1099], ["Ga", 0.8333, 0.6667, 0.1099], ["Ga", 0.8333, 0.1667, 0.1099], ["N", 0.1667, 0.6667, 0.1234], ["N", 0.3333, 1.0, 0.1234], ["N", 0.1667, 0.1667, 0.1234], ["N", 0.3333, 0.5, 0.1234], ["N", 0.5, 0.8333, 0.1234], ["N", 0.5, 0.3333, 0.1234], ["N", 0.6667, 0.6667, 0.1234], ["N", 0.8333, 1.0, 0.1234], ["N", 0.6667, 0.1667, 0.1234], ["N", 0.8333, 0.5, 0.1234], ["N", 0.0, 0.8333, 0.1234], ["N", 1.0, 0.3333, 0.1234], ["Ga", 0.1667, 0.6667, 0.1649], ["Ga", 0.3333, 1.0, 0.1649], ["Ga", 0.1667, 0.1667, 0.1649], ["Ga", 0.3333, 0.5, 0.1649], ["Ga", 0.5, 0.8333, 0.1649], ["Ga", 0.5, 0.3333, 0.1649], ["Ga", 0.6667, 0.6667, 0.1649], ["Ga", 0.8333, 1.0, 0.1649], ["Ga", 0.6667, 0.1667, 0.1649], ["Ga", 0.8333, 0.5, 0.1649], ["Ga", 0.0, 0.8333, 0.1649], ["Ga", 1.0, 0.3333, 0.1649], ["N", 0.0, 0.5, 0.1784], ["N", 0.1667, 0.8333, 0.1784], ["N", 0.0, 0.0, 0.1784], ["N", 0.1667, 0.3333, 0.1784], ["N", 0.3333, 0.6667, 0.1784], ["N", 0.3333, 0.1667, 0.1784], ["N", 0.5, 0.5, 0.1784], ["N", 0.6667, 0.8333, 0.1784], ["N", 0.5, 0.0, 0.1784], ["N", 0.6667, 0.3333, 0.1784], ["N", 0.8333, 0.6667, 0.1784], ["N", 0.8333, 0.1667, 0.1784], ["Ga", 0.0, 0.5, 0.2198], ["Ga", 0.1667, 0.8333, 0.2198], ["Ga", 0.0, 0.0, 0.2198], ["Ga", 0.1667, 0.3333, 0.2198], ["Ga", 0.3333, 0.6667, 0.2198], ["Ga", 0.3333, 0.1667, 0.2198], ["Ga", 0.5, 0.5, 0.2198], ["Ga", 0.6667, 0.8333, 0.2198], ["Ga", 0.5, 0.0, 0.2198], ["Ga", 0.6667, 0.3333, 0.2198], ["Ga", 0.8333, 0.6667, 0.2198], ["Ga", 0.8333, 0.1667, 0.2198], ["N", 0.1667, 0.6667, 0.2333], ["N", 0.3333, 1.0, 0.2333], ["N", 0.1667, 0.1667, 0.2333], ["N", 0.3333, 0.5, 0.2333], ["N", 0.5, 0.8333, 0.2333], ["N", 0.5, 0.3333, 0.2333], ["N", 0.6667, 0.6667, 0.2333], ["N", 0.8333, 1.0, 0.2333], ["N", 0.6667, 0.1667, 0.2333], ["N", 0.8333, 0.5, 0.2333], ["N", 0.0, 0.8333, 0.2333], ["N", 1.0, 0.3333, 0.2333], ["H", 0.3333, 1.0, 0.2549], ["H", 0.1667, 0.1667, 0.2549], ["H", 0.3333, 0.5, 0.2549], ["H", 0.5, 0.8333, 0.2549], ["H", 0.6667, 0.6667, 0.2549], ["H", 0.6667, 0.1667, 0.2549], ["H", 0.8333, 0.5, 0.2549], ["H", 0.0, 0.8333, 0.2549], ["H", 1.0, 0.3333, 0.2549], ["Zr", 0.7165, 0.7946, 0.7202], ["O", 0.0192, 0.9798, 0.8625], ["Zr", 0.3679, 0.8466, 0.9341], ["O", 0.0377, 0.0365, 0.7507], ["Zr", 0.5068, 0.8111, 0.6574], ["O", 0.8363, 0.6519, 0.7926], ["O", 0.8257, 0.5707, 0.6853], ["Dy", 0.6475, 0.4997, 0.656], ["O", 0.4971, 0.0067, 0.9625], ["O", 0.0452, 0.5116, 0.7987], ["O", 0.2532, 0.123, 0.6854], ["O", 0.7528, 0.8107, 0.857], ["Zr", 0.8212, 0.8324, 0.9398], ["Zr", 0.6647, 0.1595, 0.9375], ["Zr", 0.0472, 0.3367, 0.8219], ["Zr", 0.1695, 0.2699, 0.8728], ["Zr", 0.4407, 0.1878, 0.8857], ["O", 0.2421, 0.5691, 0.7332], ["Zr", 0.6734, 0.5225, 0.7646], ["O", 0.1871, 0.7022, 0.9081], ["O", 0.8779, 0.3139, 0.747], ["O", 0.0331, 0.7618, 0.8366], ["O", 0.1365, 0.3219, 0.9594], ["O", 0.8263, 0.653, 0.6314], ["O", 0.9968, 0.0011, 0.961], ["O", 0.8523, 0.3127, 0.682], ["O", 0.4819, 0.3485, 0.7681], ["O", 0.4149, 0.6611, 0.9051], ["O", 0.3097, 0.2139, 0.8602], ["O", 0.3802, 0.8598, 0.6841], ["O", 0.8381, 0.658, 0.9596], ["O", 0.3044, 0.1034, 0.7394], ["Zr", 0.6808, 0.1807, 0.6568], ["O", 0.6072, 0.2044, 0.8602], ["Zr", 0.7977, 0.3645, 0.8779], ["O", 0.6681, 0.3314, 0.6336], ["O", 0.0436, 0.2028, 0.6749], ["O", 0.5281, 0.1576, 0.6871], ["Zr", 0.9107, 0.5648, 0.8213], ["O", 0.8236, 0.1607, 0.9613], ["Dy", 0.009, 0.6804, 0.6554], ["O", 0.3644, 0.6869, 0.6316], ["O", 0.0019, 0.8323, 0.9173], ["Zr", 0.9753, 0.1946, 0.9298], ["O", 0.0747, 0.5653, 0.6871], ["O", 0.7791, 0.5176, 0.8544], ["O", 0.8542, 0.1898, 0.8066], ["O", 0.8472, 0.2565, 0.9101], ["O", 0.8994, 0.9134, 0.6943], ["O", 0.2598, 0.4585, 0.6787], ["Zr", 0.7229, 0.2168, 0.7799], ["Zr", 0.8812, 0.025, 0.6596], ["O", 0.5176, 0.4945, 0.9605], ["Zr", 0.2867, 0.299, 0.659], ["O", 0.958, 0.4327, 0.8497], ["O", 0.7422, 0.3915, 0.7924], ["O", 0.1654, 0.3397, 0.6306], ["Dy", 0.6216, 0.8361, 0.8883], ["Zr", 0.0115, 0.6552, 0.9349], ["O", 0.3407, 0.0065, 0.8542], ["O", 0.563, 0.5989, 0.74], ["O", 0.4529, 0.3754, 0.9082], ["O", 0.4683, 0.3983, 0.6883], ["Zr", 0.4633, 0.2763, 0.7236], ["Dy", 0.8826, 0.7383, 0.875], ["O", 0.3692, 0.8473, 0.741], ["O", 0.1445, 0.3544, 0.782], ["O", 0.6248, 0.2864, 0.9097], ["Zr", 0.2635, 0.6157, 0.878], ["O", 0.8421, 0.174, 0.6335], ["Zr", 0.6368, 0.4684, 0.9303], ["O", 0.5347, 0.0451, 0.8019], ["Zr", 0.06, 0.3932, 0.662], ["Dy", 0.5575, 0.9953, 0.7166], ["O", 0.8966, 0.9314, 0.8031], ["Zr", 0.3809, 0.5216, 0.7147], ["Zr", 0.0721, 0.4579, 0.7598], ["O", 0.19, 0.997, 0.7947], ["O", 0.1671, 0.408, 0.9029], ["Zr", 0.1053, 0.9885, 0.7153], ["O", 0.0162, 0.5038, 0.6321], ["O", 0.5456, 0.7071, 0.6903], ["O", 0.4113, 0.7895, 0.8577], ["O", 0.6903, 0.0034, 0.8546], ["O", 0.6875, 0.9296, 0.7381], ["O", 0.8526, 0.5318, 0.9074], ["O", 0.3013, 0.1556, 0.9629], ["Zr", 0.1735, 0.0259, 0.9355], ["O", 0.5025, 0.0079, 0.6352], ["O", 0.1429, 0.8521, 0.6883], ["Zr", 0.8676, 0.4555, 0.7112], ["O", 0.3311, 0.1591, 0.634], ["O", 0.9903, 0.9936, 0.632], ["O", 0.1903, 0.8565, 0.6325], ["O", 0.9755, 0.2042, 0.8596], ["O", 0.1848, 0.8416, 0.9581], ["O", 0.6844, 0.4189, 0.7309], ["Zr", 0.3199, 0.9997, 0.6616], ["Zr", 0.5167, 0.9995, 0.843], ["O", 0.5645, 0.143, 0.7487], ["O", 0.8298, 0.7403, 0.7449], ["O", 0.6828, 0.0083, 0.6775], ["O", 0.6724, 0.821, 0.9632], ["O", 0.1308, 0.1843, 0.8224], ["O", 0.3466, 0.6846, 0.959], ["O", 0.3032, 0.3336, 0.7314], ["O", 0.458, 0.4526, 0.6327], ["O", 0.6646, 0.3263, 0.9605], ["O", 0.0094, 0.5234, 0.9617], ["Dy", 0.3597, 0.9891, 0.7698], ["O", 0.1293, 0.1563, 0.9115], ["Zr", 0.1754, 0.0159, 0.8375], ["Zr", 0.9713, 0.8542, 0.776], ["Zr", 0.8684, 0.0055, 0.8394], ["O", 0.8315, 0.9883, 0.9146], ["O", 0.0139, 0.5881, 0.7389], ["O", 0.2252, 0.4556, 0.8493], ["Zr", 0.1955, 0.7372, 0.7178], ["Dy", 0.3339, 0.479, 0.9363], ["O", 0.5496, 0.9719, 0.9122], ["Dy", 0.2239, 0.2144, 0.7741], ["O", 0.1245, 0.8503, 0.7431], ["O", 0.7017, 0.6753, 0.9109], ["O", 0.3336, 0.029, 0.9126], ["O", 0.682, 0.8581, 0.6338]]}, "structure_after_r2scan": {"lattice_angstrom": [[9.567, 5.524, 0.0], [-9.567, 5.524, 0.0], [0.0, 0.0, 47.264]], "sites_fractional": [["Ga", 0.0019, 0.4997, 0.5932], ["Ga", 0.1714, 0.8374, 0.5932], ["Ga", 0.0018, 0.9997, 0.5937], ["Ga", 0.1666, 0.3341, 0.592], ["Ga", 0.3351, 0.6678, 0.5936], ["Ga", 0.3355, 0.1672, 0.5943], ["Ga", 0.4914, 0.4947, 0.5942], ["Ga", 0.67, 0.8356, 0.5945], ["Ga", 0.5004, 0.0001, 0.5943], ["Ga", 0.6683, 0.335, 0.5935], ["Ga", 0.8325, 0.6669, 0.593], ["Ga", 0.837, 0.1671, 0.5936], ["N", 0.1685, 0.6687, 0.5803], ["N", 0.3371, 0.0027, 0.5801], ["N", 0.1692, 0.1668, 0.5802], ["N", 0.3323, 0.5014, 0.5793], ["N", 0.5033, 0.8366, 0.5804], ["N", 0.5011, 0.333, 0.5802], ["N", 0.6622, 0.6644, 0.5811], ["N", 0.8353, 0.0007, 0.5799], ["N", 0.6681, 0.1669, 0.581], ["N", 0.8347, 0.4998, 0.5799], ["N", 0.0018, 0.8331, 0.5801], ["N", 0.9996, 0.3332, 0.5795], ["Ga", 0.1671, 0.667, 0.5389], ["Ga", 0.3342, 0.0007, 0.5388], ["Ga", 0.1671, 0.1664, 0.5389], ["Ga", 0.3336, 0.5006, 0.5385], ["Ga", 0.5008, 0.8341, 0.5391], ["Ga", 0.5, 0.3333, 0.5389], ["Ga", 0.6655, 0.6664, 0.5393], ["Ga", 0.8335, 0.0, 0.5389], ["Ga", 0.6667, 0.1665, 0.5392], ["Ga", 0.8335, 0.4999, 0.5388], ["Ga", 0.0003, 0.8334, 0.5388], ["Ga", 0.9998, 0.3333, 0.5385], ["N", 0.0, 0.5, 0.5251], ["N", 0.1667, 0.8333, 0.5251], ["N", 0.0, 0.0, 0.5251], ["N", 0.1667, 0.3333, 0.5251], ["N", 0.3333, 0.6667, 0.5251], ["N", 0.3333, 0.1667, 0.5251], ["N", 0.5, 0.5, 0.5251], ["N", 0.6667, 0.8333, 0.5251], ["N", 0.5, 0.0, 0.5251], ["N", 0.6667, 0.3333, 0.5251], ["N", 0.8333, 0.6667, 0.5251], ["N", 0.8333, 0.1667, 0.5251], ["Ga", 0.0, 0.5, 0.4837], ["Ga", 0.1667, 0.8333, 0.4837], ["Ga", 0.0, 0.0, 0.4837], ["Ga", 0.1667, 0.3333, 0.4837], ["Ga", 0.3333, 0.6667, 0.4837], ["Ga", 0.3333, 0.1667, 0.4837], ["Ga", 0.5, 0.5, 0.4837], ["Ga", 0.6667, 0.8333, 0.4837], ["Ga", 0.5, 0.0, 0.4837], ["Ga", 0.6667, 0.3333, 0.4837], ["Ga", 0.8333, 0.6667, 0.4837], ["Ga", 0.8333, 0.1667, 0.4837], ["N", 0.1667, 0.6667, 0.4702], ["N", 0.3333, 1.0, 0.4702], ["N", 0.1667, 0.1667, 0.4702], ["N", 0.3333, 0.5, 0.4702], ["N", 0.5, 0.8333, 0.4702], ["N", 0.5, 0.3333, 0.4702], ["N", 0.6667, 0.6667, 0.4702], ["N", 0.8333, 1.0, 0.4702], ["N", 0.6667, 0.1667, 0.4702], ["N", 0.8333, 0.5, 0.4702], ["N", 0.0, 0.8333, 0.4702], ["N", 1.0, 0.3333, 0.4702], ["Ga", 0.1667, 0.6667, 0.4288], ["Ga", 0.3333, 1.0, 0.4288], ["Ga", 0.1667, 0.1667, 0.4288], ["Ga", 0.3333, 0.5, 0.4288], ["Ga", 0.5, 0.8333, 0.4288], ["Ga", 0.5, 0.3333, 0.4288], ["Ga", 0.6667, 0.6667, 0.4288], ["Ga", 0.8333, 1.0, 0.4288], ["Ga", 0.6667, 0.1667, 0.4288], ["Ga", 0.8333, 0.5, 0.4288], ["Ga", 0.0, 0.8333, 0.4288], ["Ga", 1.0, 0.3333, 0.4288], ["N", 0.0, 0.5, 0.4152], ["N", 0.1667, 0.8333, 0.4152], ["N", 0.0, 0.0, 0.4152], ["N", 0.1667, 0.3333, 0.4152], ["N", 0.3333, 0.6667, 0.4152], ["N", 0.3333, 0.1667, 0.4152], ["N", 0.5, 0.5, 0.4152], ["N", 0.6667, 0.8333, 0.4152], ["N", 0.5, 0.0, 0.4152], ["N", 0.6667, 0.3333, 0.4152], ["N", 0.8333, 0.6667, 0.4152], ["N", 0.8333, 0.1667, 0.4152], ["Ga", 0.0, 0.5, 0.3738], ["Ga", 0.1667, 0.8333, 0.3738], ["Ga", 0.0, 0.0, 0.3738], ["Ga", 0.1667, 0.3333, 0.3738], ["Ga", 0.3333, 0.6667, 0.3738], ["Ga", 0.3333, 0.1667, 0.3738], ["Ga", 0.5, 0.5, 0.3738], ["Ga", 0.6667, 0.8333, 0.3738], ["Ga", 0.5, 0.0, 0.3738], ["Ga", 0.6667, 0.3333, 0.3738], ["Ga", 0.8333, 0.6667, 0.3738], ["Ga", 0.8333, 0.1667, 0.3738], ["N", 0.1667, 0.6667, 0.3603], ["N", 0.3333, 1.0, 0.3603], ["N", 0.1667, 0.1667, 0.3603], ["N", 0.3333, 0.5, 0.3603], ["N", 0.5, 0.8333, 0.3603], ["N", 0.5, 0.3333, 0.3603], ["N", 0.6667, 0.6667, 0.3603], ["N", 0.8333, 1.0, 0.3603], ["N", 0.6667, 0.1667, 0.3603], ["N", 0.8333, 0.5, 0.3603], ["N", 0.0, 0.8333, 0.3603], ["N", 1.0, 0.3333, 0.3603], ["H", 0.3333, 1.0, 0.3387], ["H", 0.1667, 0.1667, 0.3387], ["H", 0.3333, 0.5, 0.3387], ["H", 0.5, 0.8333, 0.3387], ["H", 0.6667, 0.6667, 0.3387], ["H", 0.6667, 0.1667, 0.3387], ["H", 0.8333, 0.5, 0.3387], ["H", 0.0, 0.8333, 0.3387], ["H", 1.0, 0.3333, 0.3387], ["Ga", 0.0002, 0.5002, 0.9998], ["Ga", 0.1702, 0.8346, 0.9989], ["Ga", 0.0004, 0.0018, 0.0007], ["Ga", 0.1601, 0.3291, 0.9985], ["Ga", 0.3345, 0.6693, 0.9987], ["Ga", 0.3313, 0.1672, 0.0006], ["Ga", 0.5044, 0.4997, 0.9998], ["Ga", 0.6649, 0.8316, 0.0012], ["Ga", 0.4986, 0.0002, 0.0017], ["Ga", 0.6661, 0.3329, 0.9998], ["Ga", 0.8329, 0.6631, 0.9997], ["Ga", 0.832, 0.1651, 0.0009], ["N", 0.1686, 0.6683, 0.0132], ["N", 0.3317, 1.0, 0.0139], ["N", 0.1643, 0.168, 0.0141], ["N", 0.3327, 0.4988, 0.0112], ["N", 0.499, 0.833, 0.014], ["N", 0.4997, 0.3321, 0.0136], ["N", 0.6683, 0.6651, 0.014], ["N", 0.8332, 0.9998, 0.014], ["N", 0.6665, 0.1669, 0.0138], ["N", 0.8326, 0.4985, 0.0136], ["N", 0.0015, 0.8327, 0.0124], ["N", 0.998, 0.3332, 0.0134], ["Ga", 0.1673, 0.6673, 0.0545], ["Ga", 0.3326, 0.9997, 0.055], ["Ga", 0.1663, 0.1673, 0.055], ["Ga", 0.3331, 0.4997, 0.0538], ["Ga", 0.4996, 0.8329, 0.055], ["Ga", 0.5001, 0.3332, 0.0548], ["Ga", 0.6671, 0.6661, 0.055], ["Ga", 0.8335, 0.0001, 0.0551], ["Ga", 0.6669, 0.1671, 0.055], ["Ga", 0.8332, 0.4998, 0.0547], ["Ga", 0.0004, 0.8331, 0.0543], ["Ga", 0.0001, 0.3336, 0.0547], ["N", 0.0, 0.5, 0.0685], ["N", 0.1667, 0.8333, 0.0685], ["N", 0.0, 0.0, 0.0685], ["N", 0.1667, 0.3333, 0.0685], ["N", 0.3333, 0.6667, 0.0685], ["N", 0.3333, 0.1667, 0.0685], ["N", 0.5, 0.5, 0.0685], ["N", 0.6667, 0.8333, 0.0685], ["N", 0.5, 0.0, 0.0685], ["N", 0.6667, 0.3333, 0.0685], ["N", 0.8333, 0.6667, 0.0685], ["N", 0.8333, 0.1667, 0.0685], ["Ga", 0.0, 0.5, 0.1099], ["Ga", 0.1667, 0.8333, 0.1099], ["Ga", 0.0, 0.0, 0.1099], ["Ga", 0.1667, 0.3333, 0.1099], ["Ga", 0.3333, 0.6667, 0.1099], ["Ga", 0.3333, 0.1667, 0.1099], ["Ga", 0.5, 0.5, 0.1099], ["Ga", 0.6667, 0.8333, 0.1099], ["Ga", 0.5, 0.0, 0.1099], ["Ga", 0.6667, 0.3333, 0.1099], ["Ga", 0.8333, 0.6667, 0.1099], ["Ga", 0.8333, 0.1667, 0.1099], ["N", 0.1667, 0.6667, 0.1234], ["N", 0.3333, 1.0, 0.1234], ["N", 0.1667, 0.1667, 0.1234], ["N", 0.3333, 0.5, 0.1234], ["N", 0.5, 0.8333, 0.1234], ["N", 0.5, 0.3333, 0.1234], ["N", 0.6667, 0.6667, 0.1234], ["N", 0.8333, 1.0, 0.1234], ["N", 0.6667, 0.1667, 0.1234], ["N", 0.8333, 0.5, 0.1234], ["N", 0.0, 0.8333, 0.1234], ["N", 1.0, 0.3333, 0.1234], ["Ga", 0.1667, 0.6667, 0.1649], ["Ga", 0.3333, 1.0, 0.1649], ["Ga", 0.1667, 0.1667, 0.1649], ["Ga", 0.3333, 0.5, 0.1649], ["Ga", 0.5, 0.8333, 0.1649], ["Ga", 0.5, 0.3333, 0.1649], ["Ga", 0.6667, 0.6667, 0.1649], ["Ga", 0.8333, 1.0, 0.1649], ["Ga", 0.6667, 0.1667, 0.1649], ["Ga", 0.8333, 0.5, 0.1649], ["Ga", 0.0, 0.8333, 0.1649], ["Ga", 1.0, 0.3333, 0.1649], ["N", 0.0, 0.5, 0.1784], ["N", 0.1667, 0.8333, 0.1784], ["N", 0.0, 0.0, 0.1784], ["N", 0.1667, 0.3333, 0.1784], ["N", 0.3333, 0.6667, 0.1784], ["N", 0.3333, 0.1667, 0.1784], ["N", 0.5, 0.5, 0.1784], ["N", 0.6667, 0.8333, 0.1784], ["N", 0.5, 0.0, 0.1784], ["N", 0.6667, 0.3333, 0.1784], ["N", 0.8333, 0.6667, 0.1784], ["N", 0.8333, 0.1667, 0.1784], ["Ga", 0.0, 0.5, 0.2198], ["Ga", 0.1667, 0.8333, 0.2198], ["Ga", 0.0, 0.0, 0.2198], ["Ga", 0.1667, 0.3333, 0.2198], ["Ga", 0.3333, 0.6667, 0.2198], ["Ga", 0.3333, 0.1667, 0.2198], ["Ga", 0.5, 0.5, 0.2198], ["Ga", 0.6667, 0.8333, 0.2198], ["Ga", 0.5, 0.0, 0.2198], ["Ga", 0.6667, 0.3333, 0.2198], ["Ga", 0.8333, 0.6667, 0.2198], ["Ga", 0.8333, 0.1667, 0.2198], ["N", 0.1667, 0.6667, 0.2333], ["N", 0.3333, 1.0, 0.2333], ["N", 0.1667, 0.1667, 0.2333], ["N", 0.3333, 0.5, 0.2333], ["N", 0.5, 0.8333, 0.2333], ["N", 0.5, 0.3333, 0.2333], ["N", 0.6667, 0.6667, 0.2333], ["N", 0.8333, 1.0, 0.2333], ["N", 0.6667, 0.1667, 0.2333], ["N", 0.8333, 0.5, 0.2333], ["N", 0.0, 0.8333, 0.2333], ["N", 1.0, 0.3333, 0.2333], ["H", 0.3333, 1.0, 0.2549], ["H", 0.1667, 0.1667, 0.2549], ["H", 0.3333, 0.5, 0.2549], ["H", 0.5, 0.8333, 0.2549], ["H", 0.6667, 0.6667, 0.2549], ["H", 0.6667, 0.1667, 0.2549], ["H", 0.8333, 0.5, 0.2549], ["H", 0.0, 0.8333, 0.2549], ["H", 1.0, 0.3333, 0.2549], ["Zr", 0.7158, 0.7928, 0.72], ["O", 0.0199, 0.9796, 0.8627], ["Zr", 0.3678, 0.8453, 0.934], ["O", 0.0399, 0.0367, 0.7507], ["Zr", 0.5045, 0.81, 0.6573], ["O", 0.8377, 0.6509, 0.7924], ["O", 0.8254, 0.5714, 0.6858], ["Dy", 0.6479, 0.4975, 0.656], ["O", 0.497, 0.005, 0.9625], ["O", 0.0478, 0.5131, 0.7988], ["O", 0.2519, 0.1226, 0.6851], ["O", 0.7534, 0.8107, 0.857], ["Zr", 0.8201, 0.8315, 0.9396], ["Zr", 0.6631, 0.1597, 0.9375], ["Zr", 0.0485, 0.3378, 0.8219], ["Zr", 0.1704, 0.2704, 0.8727], ["Zr", 0.4405, 0.1868, 0.8854], ["O", 0.2429, 0.5696, 0.7331], ["Zr", 0.6727, 0.5218, 0.7648], ["O", 0.1858, 0.7015, 0.9081], ["O", 0.8787, 0.3146, 0.7471], ["O", 0.0315, 0.7613, 0.8362], ["O", 0.1367, 0.3228, 0.9593], ["O", 0.8257, 0.6516, 0.6315], ["O", 0.9956, 0.0001, 0.9609], ["O", 0.8497, 0.312, 0.6818], ["O", 0.4808, 0.3467, 0.7681], ["O", 0.4145, 0.6629, 0.9055], ["O", 0.3104, 0.2147, 0.8603], ["O", 0.3785, 0.859, 0.6841], ["O", 0.8378, 0.6588, 0.9597], ["O", 0.3049, 0.1026, 0.7392], ["Zr", 0.6793, 0.1796, 0.6568], ["O", 0.6075, 0.2029, 0.8604], ["Zr", 0.7979, 0.3645, 0.878], ["O", 0.6668, 0.3306, 0.6335], ["O", 0.0407, 0.2017, 0.675], ["O", 0.5267, 0.1562, 0.6868], ["Zr", 0.9104, 0.5639, 0.8214], ["O", 0.822, 0.1601, 0.9612], ["Dy", 0.0082, 0.6787, 0.6555], ["O", 0.3618, 0.6852, 0.6317], ["O", 0.001, 0.8323, 0.9172], ["Zr", 0.9741, 0.1949, 0.9298], ["O", 0.073, 0.5635, 0.6873], ["O", 0.7794, 0.518, 0.8545], ["O", 0.855, 0.1896, 0.8068], ["O", 0.8458, 0.2562, 0.9101], ["O", 0.8986, 0.9136, 0.6945], ["O", 0.2578, 0.4558, 0.6788], ["Zr", 0.7231, 0.215, 0.7798], ["Zr", 0.879, 0.0238, 0.6598], ["O", 0.5171, 0.4938, 0.9605], ["Zr", 0.2878, 0.2997, 0.6588], ["O", 0.9579, 0.4332, 0.8498], ["O", 0.7418, 0.3891, 0.7926], ["O", 0.164, 0.3375, 0.6306], ["Dy", 0.6217, 0.8364, 0.8884], ["Zr", 0.0112, 0.6555, 0.9349], ["O", 0.3411, 0.0078, 0.8539], ["O", 0.5621, 0.5967, 0.7397], ["O", 0.4523, 0.3753, 0.9084], ["O", 0.4686, 0.3977, 0.6883], ["Zr", 0.4637, 0.2764, 0.7236], ["Dy", 0.883, 0.7387, 0.8749], ["O", 0.3685, 0.8472, 0.7409], ["O", 0.1438, 0.353, 0.782], ["O", 0.6247, 0.2869, 0.9096], ["Zr", 0.2624, 0.6145, 0.8781], ["O", 0.8406, 0.1735, 0.6335], ["Zr", 0.6357, 0.4677, 0.9303], ["O", 0.5358, 0.0451, 0.8018], ["Zr", 0.059, 0.3914, 0.662], ["Dy", 0.5558, 0.9933, 0.7165], ["O", 0.8985, 0.9311, 0.8034], ["Zr", 0.3805, 0.521, 0.7146], ["Zr", 0.073, 0.4581, 0.7599], ["O", 0.1908, 0.9974, 0.7946], ["O", 0.1695, 0.4104, 0.9027], ["Zr", 0.1054, 0.9881, 0.715], ["O", 0.0149, 0.5034, 0.6322], ["O", 0.5433, 0.707, 0.6903], ["O", 0.4108, 0.7887, 0.8579], ["O", 0.6897, 0.0024, 0.8545], ["O", 0.6856, 0.9272, 0.7378], ["O", 0.8525, 0.5317, 0.9076], ["O", 0.3001, 0.1529, 0.9629], ["Zr", 0.172, 0.0257, 0.9352], ["O", 0.5007, 0.007, 0.6351], ["O", 0.1415, 0.8514, 0.6882], ["Zr", 0.8685, 0.4554, 0.7113], ["O", 0.3303, 0.1584, 0.6338], ["O", 0.9888, 0.9943, 0.632], ["O", 0.1886, 0.8552, 0.6325], ["O", 0.9765, 0.2046, 0.8597], ["O", 0.1839, 0.8407, 0.958], ["O", 0.6853, 0.4187, 0.7312], ["Zr", 0.3183, 0.9992, 0.6614], ["Zr", 0.5163, 0.9984, 0.8428], ["O", 0.5649, 0.1418, 0.7486], ["O", 0.8285, 0.7409, 0.7454], ["O", 0.6811, 0.0078, 0.6771], ["O", 0.6727, 0.8208, 0.9633], ["O", 0.1327, 0.1852, 0.8228], ["O", 0.3458, 0.6841, 0.9592], ["O", 0.3031, 0.3331, 0.7314], ["O", 0.4584, 0.4519, 0.6326], ["O", 0.6626, 0.3254, 0.9606], ["O", 0.0081, 0.5234, 0.9617], ["Dy", 0.3601, 0.9891, 0.7697], ["O", 0.1278, 0.1571, 0.9116], ["Zr", 0.1755, 0.0181, 0.8373], ["Zr", 0.9725, 0.8544, 0.776], ["Zr", 0.8684, 0.0056, 0.8394], ["O", 0.8291, 0.9876, 0.9147], ["O", 0.014, 0.5883, 0.7392], ["O", 0.2242, 0.4556, 0.8492], ["Zr", 0.1949, 0.737, 0.7177], ["Dy", 0.3343, 0.4806, 0.9364], ["O", 0.5484, 0.9727, 0.9121], ["Dy", 0.2258, 0.2147, 0.7737], ["O", 0.1241, 0.8494, 0.7432], ["O", 0.701, 0.6755, 0.9107], ["O", 0.3331, 0.03, 0.9127], ["O", 0.6795, 0.8567, 0.6337]]}, "definitions": "The barrier for holes is the channel's valence edge less the insulator's, and that for electrons is the insulator's conduction edge less the channel's. By our own rule, the glass's valence edge passes over one filled level for every 20 anions, which in oxides usually puts it 0.2 to 0.7 eV under the highest, and with nitrogen can put it further. Its conduction edge passes over up to as many empty levels that are spread over fewer than ten atoms.", "run_times": ["r²SCAN and HSE06 on the channel's crystal in our DFT code (4 atoms): 11 s on 16 vCPUs (Intel Xeon).", "melt, quench and vibrations of the glass with PET-MAD, 6 runs (87 atoms): 857 to 2,019 s each on 4 vCPUs (AMD EPYC, Intel Xeon).", "r²SCAN relaxation of the glass in our DFT code, 6 runs (87 atoms): 115 to 360 s each on 16 vCPUs (AMD EPYC, Intel Xeon).", "levels of the glass in our DFT code, once with HSE06 and twice with dielectric-dependent PBE0, 6 runs (87 atoms): 137 to 393 s each on 16 vCPUs (AMD EPYC, Intel Xeon).", "melt and quench of the insulator on the channel with PET-MAD, 10 runs (293 atoms): 800 to 1,770 s each on 16 vCPUs (AMD EPYC, Intel Xeon).", "r²SCAN relaxation of the stack in our DFT code, 10 runs (383 atoms): 361 to 1,675 s each on 16 vCPUs (AMD EPYC, Intel Xeon)."]}